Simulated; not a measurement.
{"formula": "Sr3Pd2O6", "space_group": "C2/c", "property": "relaxed structure and formation energy", "method": {"name": "r²SCAN", "program": "dft", "known_error": "On oxides and halides in our tests, it missed measured formation enthalpies by 0.07 eV per atom and volumes by 1% on average. Its competing phases and elements may have used any of our builds. Put on one zero, their energies agreed within 0.13 meV per atom in nine of ten, but about one magnetic run in fifty ended in another state."}, "notes": ["A learned potential took the relaxation's first steps, and DFT finished it. No distortion of lower symmetry was looked for, except any that an order of spins or orbitals brings, so the crystal may be unstable against one.", "The hull is built from a list of measured and predicted phases of these elements, in the same method. Most of those were relaxed by a learned potential and then loosely by DFT, which in a few left the potential's cell as it was.", "In our tests the cohesive energies of 22 transition metals missed by 0.4 eV per atom on average, and a compound carries its elements' errors in proportion.", "A label such as Sr1 counts that element's sites, in the structure's order.", "The formation energy is relative to fcc Sr (ferromagnetic in r²SCAN, unlike the real metal; the moments lower that metal by about 8 meV per Sr atom), fcc Pd (ferromagnetic in r²SCAN, unlike the real metal; the moments lower that metal by about 10 meV per Pd atom) and O₂ molecules.", "Our list of phases has no other structure of this formula, so none was compared.", "In our tests on compounds of Rh, Ir, Pd, Pt or Au with oxygen or a halogen, the gap in r²SCAN was typically 30 to 50% narrower than HSE06's, which may itself be too wide."], "structure": {"cell": {"a": 9.382, "b": 9.823, "c": 6.738, "beta": 90.57}, "sites": [["Sr", "4e", 0, 0.0964, 0.25], ["Sr", "8f", 0.1849, 0.4254, 0.3735], ["Pd", "4c", 0.25, 0.25, 0], ["Pd", "4e", 0, 0.6836, 0.25], ["O", "8f", 0.0555, 0.331, 0.0436], ["O", "8f", 0.1532, 0.07, 0.933], ["O", "8f", 0.2168, 0.3158, 0.7187]], "relaxed_in": "r²SCAN", "before_relaxation": {"source": "a guess, made by putting other elements into another crystal's structure, and relaxing or resizing it with learned potentials", "space_group": "C2/c", "cell": {"a": 9.401, "b": 9.805, "c": 6.731, "beta": 90.46}, "sites": [["Sr", "4e", 0, 0.0969, 0.25], ["Sr", "8f", 0.1841, 0.4258, 0.3735], ["Pd", "4c", 0.25, 0.25, 0], ["Pd", "4e", 0, 0.6858, 0.25], ["O", "8f", 0.0551, 0.329, 0.0431], ["O", "8f", 0.1547, 0.0691, 0.9346], ["O", "8f", 0.2161, 0.3143, 0.7179]]}}, "values": {"formation_energy_eV_per_atom": -2.022, "energy_above_hull_meV_per_atom": 0, "cohesive_energy_eV_per_atom": 4.81, "band_gap_eV": 1.8, "gap_is_direct": true, "least_direct_gap_eV": 1.8, "density_g_per_cm3": 6.12, "volume_Å3_per_atom": 14.11, "magnetic_order": "none", "dimensions_of_bonding": 3, "is_polar": false, "nearest_neighbours_Å": {"Pd–O": 2.01, "Sr–O": 2.45}, "neighbours": {"Sr1 and Sr2": "8 O at 2.45 to 2.92 Å", "Pd1": "6 O (2 at 2.01, 2 at 2.02 and 2 at 2.04 Å) [PdO₆ octahedron, angles 83 to 97°]", "Pd2": "4 O at 2.05 Å [PdO₄ square, angles 82 to 98°]", "O1 and O3": "2 Pd at 2.01 to 2.05 Å (93° apart) and 4 Sr at 2.51 to 2.92 Å", "O2": "1 Pd at 2.04 Å and 4 Sr at 2.45 to 2.60 Å"}, "shortest_distances_of_other_pairs_Å": {"Pd–Pd": 2.95, "Sr–Pd": 3.12, "Sr–Sr": 3.51}, "lowest_mixture_of_other_formulas": [{"formula": "Sr15Pd5O24", "space_group": "C2", "share_of_atoms": 0.478, "formation_energy_eV_per_atom": -2.333, "structure_is_from": "the Materials Project"}, {"formula": "Sr7Pd4O15", "space_group": "Pc", "share_of_atoms": 0.308, "formation_energy_eV_per_atom": -1.985, "structure_is_by_analogy": true}, {"formula": "SrPd3O4", "space_group": "Pm-3n", "share_of_atoms": 0.213, "formation_energy_eV_per_atom": -1.309, "structure_is_from": "the Materials Project"}], "energy_above_that_mixture_meV_per_atom": -15}, "notes_on_the_results": {"notes": ["Through its 8 O, Sr1 shares faces with 4 Sr and 2 Pd, edges with 4 Sr, and corners with 4 Sr and 6 Pd. Through its 8 O, Sr2 shares faces with 4 Sr and 2 Pd, edges with 4 Sr and 2 Pd, and corners with 4 Sr and 4 Pd. Through its 6 O, Pd1 shares faces with 6 Sr, edges with 2 Pd, and corners with 6 Sr. Through its 4 O, Pd2 shares edges with 4 Sr and 2 Pd, and corners with 8 Sr.", "The relaxed crystal is itself among the listed phases, one built by analogy with a form of Sr₃Co₂O₆.", "No moments survive from a start with parallel spins.", "The band gap is direct, at Γ."]}, "run_times": {"relaxation_and_ground_state": ["The learned potential PET-MAD, first guess at the structure, which DFT may not use (22 atoms): 13 s on 4 vCPUs (AMD EPYC).", "r²SCAN single point (22 atoms, 32 k-points, spin-polarised): 33 s on 4 vCPUs (AMD EPYC).", "r²SCAN single point (22 atoms, 128 k-points): 12 s on 16 vCPUs (AMD EPYC).", "r²SCAN relaxation (22 atoms, 32 k-points, 5 steps): 10 s on 16 vCPUs (AMD EPYC).", "r²SCAN single point with band energies (22 atoms, 32 k-points, bands at 75 k-points): 12 s on 16 vCPUs (AMD EPYC).", "r²SCAN single point with band energies (22 atoms, 32 k-points, bands at 20 k-points): 23 s on 4 vCPUs (AMD EPYC).", "Together these used 14 vCPU-minutes."]}}